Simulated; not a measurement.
{"formula": "La3Te5", "space_group": "P6_3/mcm", "property": "orbital make-up of the electronic states", "method": {"name": "r²SCAN+rVV10, with Löwdin's projections of the states", "program": "our DFT code", "known_error": "In our tests on 61 crystals, our DFT code and VASP agreed within 0.05 eV on a centre and 1 point on a share nine times in ten, but another choice of orbitals often changes a share by 10 to 60% of itself, and typically moves a centre by 0.1 eV, or by 0.3 for an early metal's d and 0.7 for a metal's p."}, "notes": ["Our DFT code projects the states on free atoms' orbitals, made orthogonal by Löwdin's method, and our own script averages over energy, so counts and shares are approximate.", "A shell's centre is the mean energy of the middle 80% of its filled states, over all its element's atoms, and its marks are the means around their 10% and 90% points. Its count includes its share of the bonds, so a formally empty shell has one too.", "Energies are from the Fermi level, and states are counted down to −12 eV, or −17 for La 5d, Te 5s and Te 5p. A shell may have gaps between its marks, so its centre is a mean and needn't be a level. Weight in a distant band can pull a mark far out, and the centre too.", "Densities of states are of both spins, and are converged to about 5%, except beside narrow peaks and in dips. Those at the Fermi level are averaged over about 0.1 eV, so beside a steep edge they take in its tail.", "The rest of the states lies in shells that aren't named, such as most elements' outer s, or in no orbital, as between the atoms. Most metals' empty p shells aren't projected on, so their neighbours' counts and shares take in part of that weight.", "The d shell of La is wide enough to take in part of the neighbours' states, so its weight in the filled states and at the Fermi level can be too high.", "The f shell of La is empty in the free atom, so its count is mixed in from other states, and its weight in the filled states and at the Fermi level depends much on the projection.", "These states are calculated without spin–orbit coupling, which would split Te 5p."], "structure": {"cell": {"a": 9.691, "c": 6.429}, "sites": [["La", "6g", 0.371, 0, 0.25], ["Te", "4d", "1/3", "2/3", 0], ["Te", "6g", 0.7264, 0, 0.25]], "relaxed_in": "r²SCAN+rVV10", "starting_structure": "a calculated one from the Alexandria database"}, "values": {"filled_shells": {"La 5d": {"electrons_per_atom": 1.9, "centre_eV": null, "lower_mark_eV": null, "upper_mark_eV": -1.7}, "La 4f": {"electrons_per_atom": 0.2, "centre_eV": -2.1, "lower_mark_eV": -4.6, "upper_mark_eV": -1.1}, "Te 5s": {"electrons_per_atom": 1.7, "centre_eV": -11.25, "lower_mark_eV": -12.3, "upper_mark_eV": -9.9}, "Te 5p": {"electrons_per_atom": 4.4, "centre_eV": -2.9, "lower_mark_eV": -4.7, "upper_mark_eV": -1.4}}, "states_at_the_fermi_level_per_eV_per_atom": 0.058, "mean_states_per_eV_per_atom_in_ranges_from_the_fermi_level": {"−1.5 to 0 eV": 0.29, "−0.3 to 0 eV": 0.061, "0 to 0.3 eV": 0.065, "0 to 1.5 eV": 0.73}, "shares_at_the_fermi_level_percent": {"Te 5p": 68, "La 5d": 15, "La 4f": 11, "Te 5s": 3, "the rest": 4}, "states_at_the_fermi_level_per_eV_per_atom_of_its_element": {"La 5d": 0.023, "La 4f": 0.016, "Te 5s": 0.003, "Te 5p": 0.063}}, "ground_state": {"method": "r²SCAN+rVV10", "program": "our DFT code", "energy_above_hull_meV_per_atom": 38, "magnetic_order": "none"}, "notes_on_the_results": {"notes": ["Part of La 5d lies far down, among the s bands, which pull its lower mark down to −9.9 eV, and can pull its centre too, which comes out at −3.59 eV, so neither is given as a value.", "Within 1.5 eV of the Fermi level the density of states, per eV and atom and averaged over about 0.1 eV, is highest (3.94) at the upper end of that range. Within 1.5 eV of the Fermi level it is lowest (0.058) at the Fermi level."]}, "run_times": {"this_property": ["Our DFT code, r²SCAN+rVV10 single point with density of states (16 atoms, 150 k-points, 640-point k-mesh for the density of states): 41 s on 16 vCPUs (AMD EPYC)."]}}